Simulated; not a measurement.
{"molecule": "GeMe3(CH2Ph)", "what": "The cross section and rate for the ionisation of (benzyl)trimethylgermane by electrons, with its polarisability, in the gas", "formula": "C10H16Ge", "ligands": {"Me": "methyl", "CH2Ph": "benzyl"}, "about": "Each species is calculated as one molecule in vacuum, in its lowest form found. Molecules are chosen to fill series, and some have never been made.", "series": ["The ions of MMe3(CH2Ph), in the gas", "The ions of GeMe3X, in the gas"], "method": {"structure": "The lowest form found of the neutral, a singlet, from starts that the learned potential OrbMol-v2 proposed. It was relaxed in ωB97X-D3(BJ), in PySCF.", "cross_section": "The binary-encounter-Bethe (BEB) model of Kim and Rudd (Phys. Rev. A 50, 3954), a formula with no fitted constant, on the binding and kinetic energies of Hartree–Fock orbitals from PySCF 2.15.1. Those are in def2-TZVP. The level with the largest share (98%) of the orbital that ωB97X-D3(BJ)'s ion lacks is moved to ωB97M-V's vertical ionisation energy, as is any that lies above that, and the others keep Hartree–Fock's energies, which are often too deep. The rates depend strongly on those levels, so they're rougher than the peak. It's the total over all the ions that a collision gives, but leaves out excitation followed by autoionisation. Orbitals of like energies are listed together. Atoms beyond Ne have that basis uncontracted, and SBKJC core potentials, after Huo and Kim (Chem. Phys. Lett. 319, 576). Ionisation from those cores is left out.", "on_G₀W₀'s_levels": "The same sum, on ωB97X-D3(BJ)'s orbitals in that basis, with their binding energies from PySCF's G₀W₀ (density-fitted, by analytic continuation), and with no level moved. Each estimates a band of the photoelectron spectrum, without spin–orbit coupling, though beyond about 20 eV a real band often breaks up into satellites. Levels that DFT puts deeper than 40 eV only keep DFT's energies, and are marked so. A level's make-up is Löwdin's, in the free atoms' orbitals.", "dipole_and_polarisability": "ωB97M-V without its VV10 term, in PySCF, with all electrons in x2c-TZVPPall and diffuse functions. The polarisability is the electronic part alone, from the dipole in small static fields."}, "checks_against_measurements": ["On 13 measured peak cross sections of main-group molecules (etchants, CO2 and halides of Si, Ga, Ge and Sn), BEB on Hartree–Fock's levels is off by a mean of 1.54 Å² (20.6%), and it misses the limits that were set beforehand (20% in values, 50% in their differences, and 85% of those with the right sign). Its mean signed error is -9.8%, and its largest is 3.71 Å². Its differences between related molecules are 38% off, and 10 of the 11 that are clearly not zero have the right sign. On those 13, BEB on G₀W₀'s levels is off by 22.7%, and misses the limits too. On 7 more (alcohols, oxides of nitrogen and C2H2), which are too few to judge, the two are off by 12.5% and 20.6%, or 16.1% and 19.5% with a rough value for SiMe4.", "The rates, and the cross sections away from the peak, aren't checked.", "On 240 measured photoelectron bands up to 20 eV, of 50 small closed-shell molecules with no metal (matched in order), G₀W₀ is off by a mean of 0.24 eV (1.6%) and at most 1.0 eV, which passes the limit of 3% that was set beforehand. On 58 measured first bands of closed shells, many with heavy atoms, G₀W₀ is off by a mean of 0.15 eV (1.3%) and at most 0.5 eV, which passes the limit of 3% that was set beforehand. Radicals' aren't checked.", "On 16 measured polarisabilities (of hydrides, halides, three metallocenes and OsO4), ωB97M-V is off by a mean of 0.31 Å³ (3.6%), which passes the limit of 6% that was set beforehand, as do its trends. It had no case like this one, so this counts as unchecked."], "vertical_ionisation_energy_eV": {"ωB97M-V": 8.24, "PBE0-D3(BJ)": 8.08, "r²SCAN-D4": 7.97, "B2GP-PLYP-D3(BJ)": 8.28}, "Hartree–Fock_orbitals_[binding_eV,kinetic_eV,electrons]": [[8.4, 29.4, 2, "moved to the ionisation energy"], [9.1, 28.0, 2], [11.1, 27.5, 4], [11.4, 28.3, 2], [13.2, 36.0, 4], [13.7, 27.8, 2], [14.6, 27.3, 8], [15.1, 25.3, 4], [15.3, 25.4, 2], [15.5, 28.9, 2], [15.8, 32.2, 2], [17.1, 34.4, 4], [17.4, 21.4, 2], [18.7, 26.3, 2], [21.5, 38.0, 2], [22.3, 38.2, 2], [24.9, 32.9, 4], [24.9, 37.5, 2], [26.2, 29.3, 2], [27.4, 42.0, 2], [28.3, 39.1, 2], [31.2, 38.9, 2], [305.4, 435.9, 20]], "BEB_cross_section_Å²": {"10 eV": 0.568, "12 eV": 1.62, "15 eV": 4.01, "20 eV": 9.98, "30 eV": 18.7, "50 eV": 25.8, "70 eV": 27.2, "100 eV": 26.3, "200 eV": 20.6, "500 eV": 11.9, "1000 eV": 7.2}, "its_peak": {"eV": 72, "Å²": 27.2}, "BEB_rate_coefficient_for_Maxwellian_electrons_m³_per_s": {"kT = 2 eV": {"value": 8.9e-16, "with_the_methods'_highest_and_lowest_ionisation_energies": [8.8e-16, 9.7e-16]}, "kT = 3 eV": {"value": 6.2e-15, "with_the_methods'_highest_and_lowest_ionisation_energies": [6.2e-15, 6.5e-15]}, "kT = 5 eV": {"value": 3.8e-14, "with_the_methods'_highest_and_lowest_ionisation_energies": [3.7e-14, 3.8e-14]}, "kT = 10 eV": {"value": 1.9e-13, "with_the_methods'_highest_and_lowest_ionisation_energies": [1.9e-13, 1.9e-13]}}, "on_G₀W₀'s_levels": {"G₀W₀_levels_[binding_eV,kinetic_eV,electrons,make-up]": [[8.4, 31.3, 2, "90% C 2p"], [9.0, 30.1, 2, "98% C 2p"], [10.5, 28.4, 4, "68% C 2p"], [10.7, 29.9, 2, "79% C 2p"], [12.0, 37.8, 4, "73% C 2p, 25% H 1s"], [12.6, 26.6, 2, "86% C 2p"], [13.5, 28.9, 4, "60% C 2p, 38% H 1s"], [13.7, 27.7, 4, "62% C 2p, 36% H 1s"], [14.1, 27.0, 6, "64% C 2p, 31% H 1s"], [14.3, 24.7, 2, "67% C 2p, 24% H 1s"], [14.3, 32.9, 2, "72% C 2p, 24% H 1s"], [15.4, 34.9, 4, "65% C 2p, 22% H 1s"], [16.0, 22.0, 2, "56% C 2p, 22% Ge 4s"], [16.9, 26.4, 2, "62% C 2p, 25% H 1s"], [18.9, 38.4, 2, "51% C 2p, 28% C 2s"], [19.5, 38.7, 2, "52% C 2p, 29% C 2s"], [21.5, 38.7, 2, "47% C 2s, 25% C 2p"], [21.9, 33.7, 4, "51% C 2s, 38% H 1s"], [22.8, 29.7, 2, "48% C 2s, 28% H 1s"], [23.3, 42.8, 2, "59% C 2s, 27% C 2p"], [24.0, 39.0, 2, "59% C 2s, 24% C 2p"], [26.3, 39.4, 2, "73% C 2s"], [279.4, 435.4, 20, "99% C 1s", "DFT's"]], "BEB_cross_section_Å²": {"10 eV": 0.508, "12 eV": 1.83, "15 eV": 5.16, "20 eV": 12.2, "30 eV": 22.1, "50 eV": 29.6, "70 eV": 30.8, "100 eV": 29.5, "200 eV": 22.9, "500 eV": 13.2, "1000 eV": 7.92}, "its_peak": {"eV": 69, "Å²": 30.8}, "BEB_rate_coefficient_for_Maxwellian_electrons_m³_per_s": {"kT = 2 eV": 1e-15, "kT = 3 eV": 7.4e-15, "kT = 5 eV": 4.5e-14, "kT = 10 eV": 2.2e-13}, "agreement": "Its first level, at 8.37 eV, is 2% above ωB97M-V's vertical ionisation energy. Its peak is 13% above that on Hartree–Fock's levels, and its rate at kT = 3 eV is 20% above theirs."}, "in_ωB97M-V": {"dipole_moment_D": 0.65, "mean_polarisability_Å³": 22.4}, "atoms_in_ωB97X-D3(BJ)_Å": "Ge 0.000 0.000 0.000; C -1.828 -0.036 0.681; H -2.012 -0.966 1.242; H -2.547 0.018 -0.149; H -2.012 0.814 1.356; C 1.274 -0.062 1.480; H 1.127 0.793 2.157; H 2.309 -0.031 1.105; H 1.147 -0.988 2.062; C 0.287 -1.510 -1.201; H 0.134 -2.461 -0.669; H -0.416 -1.467 -2.046; H 1.312 -1.502 -1.603; C -1.960 2.329 -1.998; C -2.875 2.359 -3.052; C -2.536 1.818 -4.293; C -1.272 1.251 -4.469; C -0.360 1.223 -3.412; C -0.687 1.762 -2.159; C 0.272 1.673 -1.005; H -2.237 2.756 -1.028; H -3.860 2.811 -2.902; H -3.251 1.840 -5.120; H -0.991 0.828 -5.438; H 0.628 0.775 -3.560; H 0.135 2.517 -0.311; H 1.315 1.698 -1.355", "run_times": ["ωB97X-D3(BJ) relaxations of a neutral species, with its vibrations, and its single points in four functionals and with spin–orbit coupling, and its ions at that structure, its Hartree–Fock orbitals and its dipole in small fields, in PySCF (27 atoms): 1,369 s on 16 vCPUs (Intel Xeon).", "ωB97X-D3(BJ) single points of a neutral and its cation, with the neutral's Hartree–Fock orbitals and G0W0 levels, in PySCF (27 atoms): 284 s on 16 vCPUs (AMD EPYC)."]}